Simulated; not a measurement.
{"formula": "U2Pt2In", "space_group": "P4/mbm", "property": "plasma frequency and Fermi velocity", "method": {"name": "r²SCAN", "program": "The DFT code and BoltzTraP2 26.3.1", "known_error": "In our tests on 28 metals, its plasma frequencies missed the measured ones by 13% in the median and were mostly too high, most of all in the magnets Fe and FeSn, at 1.7 and 2.6 times the measured."}, "notes": ["BoltzTraP2 interpolated the bands from 3900 irreducible k-points. The sums over the Fermi surface are at 300 K, without spin–orbit coupling. The plasma frequency is Drude's, unscreened. All electrons are taken to have one mean free path λ, which isn't calculated. Correlations that make electrons heavier are left out.", "In reality an actinide's 5f bands are much changed by spin–orbit coupling and by correlation, which are left out, so these figures are only a rough guide wherever those bands reach the Fermi level.", "These are the figures of the magnetic order that is given, and can change much with that order.", "The remaining notes are on the crystal's structure and ground state.", "A partly filled 5f shell has several states in r²SCAN, and a calculation can end in one that is up to 0.1 eV per atom above the lowest, with another gap and another ranking of the magnetic orders. In our tests, r²SCAN's volumes for metals with moments on uranium ran from 4% too small to 7% too large.", "DFT can miss strong correlation in the 5f bands of uranium, so the real states at the Fermi level may be quite different.", "r²SCAN can give a metal moments that are too large, or that the real one lacks, and can choose the wrong order."], "caution": "The crystal's structure or ground state is in some doubt; see the notes after the results.", "values": {"plasma_frequency_eV": 2.03, "rms_fermi_velocity_1e5_m_per_s": 1.88, "resistivity_times_mean_free_path_1e-16_ohm_m2": 25.4, "lowest_plasma_frequency_eV": 1.97, "highest_plasma_frequency_eV": 2.15, "resistivity_times_mean_free_path_along_best_axis_1e-16_ohm_m2": 21.7, "resistivity_times_mean_free_path_along_worst_axis_1e-16_ohm_m2": 27.8}, "structure": {"cell": {"a": 7.784, "c": 3.733}, "sites": [["U", "4g", 0.1721, 0.6721, 0], ["Pt", "4h", 0.3689, 0.8689, 0.5], ["In", "2b", 0, 0, 0.5]], "relaxed_in": "r²SCAN", "starting_structure": "a calculated one from the Materials Project"}, "ground_state": {"method": "r²SCAN", "program": "dft", "energy_above_hull_meV_per_atom": 0, "magnetic_order": "antiferromagnetic"}, "notes_on_the_results": {"notes": ["The plasma frequency is 1.97 eV in the ab plane and 2.15 along c, with a root mean square of 2.03. On their own k-mesh, these sums have 1.00 states per eV and atom at the Fermi level.", "The resistivity times λ is 27.8 × 10⁻¹⁶ Ω m² in the ab plane and 21.7 along c, with a harmonic mean of 25.4.", "The remaining notes are on the crystal's structure and ground state.", "The ground state's moments on uranium are the spins alone, without the orbital moments that spin–orbit coupling brings. The real moments on uranium, and their order, may be quite different, and in many such metals they vanish.", "In its magnetic order, a distortion shifts atoms by up to 0.01 Å, which is averaged out in the structure that is given."]}, "run_times": {"this_property": ["r²SCAN single point with band energies, 27 runs (20 atoms, 200 k-points, spin-polarised): from 3.9 min (bands at 91 k-points) to 17 min (bands at 279 k-points) on 16 vCPUs (AMD EPYC), summing to 3.7 h.", "BoltzTraP2, band interpolation and Boltzmann transport, 5 runs (20 atoms, 32 bands): from 4 s (42 irreducible k-points) to 23 s (1,458 irreducible k-points) on 4 vCPUs (AMD EPYC), summing to 45 s.", "BoltzTraP2, band interpolation and Boltzmann transport (20 atoms, 32 bands, 3,900 irreducible k-points): 64 s on 32 vCPUs (Intel Xeon).", "Together these used 60 vCPU-hours."]}}